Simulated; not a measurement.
{"formula": "AgMg2InSe4", "space_group": "Cm", "property": "Seebeck coefficient against doping and temperature", "of": {"carriers": "electrons"}, "method": {"name": "Boltzmann equation at a constant relaxation time, on HSE06's bands with spin–orbit coupling, as our own script fitted them to its levels and r²SCAN's", "program": "The DFT code and BoltzTraP2 26.3.1", "known_error": "In our tests on 16 doped crystals with gaps under 1 eV in r²SCAN, it missed 66 measured coefficients by 20 μV/K in the median, and nine in ten by under 70."}, "notes": ["BoltzTraP2 interpolated the bands from 268 k-points that symmetry leaves distinct, and misses further points near the edges by about 1 meV.", "Each mass is that of one parabolic band with as many electrons and the same conductivity or Seebeck coefficient.", "The values without an axis are for grains of all orientations side by side. In so low a symmetry the axes are the conductivity's principal ones, which are found anew at each doping and temperature.", "While one sign of carrier conducts, the coefficient depends on how the relaxation time changes with energy, and not on its length. The second set of values has scattering in proportion to the density of states, which in doped crystals missed measurements by more, nearly always falling short, and sometimes had the wrong sign.", "The highest power factor is sought among the dopings of 10¹⁷ to 10²¹ per cm³ that give the coefficient the carriers' own sign, and leave the Fermi level within 0.5 eV of the gap.", "Doping only moves the Fermi level in the static crystal's bands, which is crude at 10²¹ per cm³. Phonon drag and polarons are left out, and whether the crystal can be so doped or so heated isn't calculated.", "The remaining notes are on the crystal's structure and ground state.", "r²SCAN+rVV10 puts Cu's and Ag's filled d levels too high, so such a compound's gap is typically 0.6 to 1.1 eV too narrow, and can close."], "caution": "Some of these results are doubtful; see the notes after them.", "structure": {"cell": {"a": 15.444, "b": 4.238, "c": 7.34, "beta": 117.11}, "sites": [["Ag", "2a", 0, 0, 0], ["Mg", "2a", 0.2277, 0, 0.5757], ["Mg", "2a", 0.7388, 0, 0.0929], ["In", "2a", 0.4761, 0, 0.52], ["Se", "2a", 0.1876, 0, 0.2022], ["Se", "2a", 0.413, 0, 0.7843], ["Se", "2a", 0.6687, 0, 0.6945], ["Se", "2a", 0.9296, 0, 0.2799]], "relaxed_in": "r²SCAN+rVV10", "starting_structure": "a calculated one, made by putting other elements into a structure from the Materials Project or the Crystallography Open Database and relaxing it with the learned potential PET-OMat"}, "values": {"net_doping_per_cm3": [1e+18, 1e+19, 1e+20, 1e+21], "seebeck_coefficient_microvolt_per_K": {"300 K": [-266, -102, -28, null], "600 K": [-357, -174, -56, null], "900 K": [-414, -225, -84, null]}, "seebeck_coefficient_with_scattering_by_density_of_states_microvolt_per_K": {"300 K": [-216, -65, -7, null], "600 K": [-301, -122, -17, null], "900 K": [-352, -164, -30, null]}, "seebeck_coefficient_by_axis_microvolt_per_K": {"best conducting": {"300 K": [-266, -102, -30, null], "600 K": [-358, -175, -60, null], "900 K": [-416, -228, -90, null]}, "second": {"300 K": [-267, -103, -28, null], "600 K": [-358, -174, -57, null], "900 K": [-415, -226, -85, null]}, "third": {"300 K": [-265, -100, -25, null], "600 K": [-354, -170, -50, null], "900 K": [-409, -219, -74, null]}}, "conductivity_over_relaxation_time_1e18_per_ohm_m_s": {"300 K": [0.16, 1.5, 11, null], "600 K": [0.15, 1.4, 11, null], "900 K": [0.14, 1.3, 10, null]}, "conductivity_over_relaxation_time_by_axis_1e18_per_ohm_m_s": {"best conducting": {"300 K": [0.19, 1.8, 14, null], "600 K": [0.18, 1.7, 13, null], "900 K": [0.16, 1.6, 13, null]}, "second": {"300 K": [0.16, 1.5, 11, null], "600 K": [0.15, 1.4, 11, null], "900 K": [0.14, 1.3, 11, null]}, "third": {"300 K": [0.13, 1.2, 8.2, null], "600 K": [0.12, 1.1, 7.9, null], "900 K": [0.11, 1.0, 7.5, null]}}, "undoped_seebeck_coefficient_microvolt_per_K": {"600 K": -613, "900 K": -417}, "undoped_seebeck_coefficient_with_scattering_by_density_of_states_microvolt_per_K": {"600 K": -943, "900 K": -625}, "undoped_seebeck_coefficient_by_axis_microvolt_per_K": {"best conducting": {"600 K": -267, "900 K": -170}, "second": {"600 K": -882, "900 K": -625}, "third": {"600 K": -1004, "900 K": -685}}, "undoped_conductivity_over_relaxation_time_1e18_per_ohm_m_s": {"600 K": 8.7e-05, "900 K": 0.006}, "undoped_conductivity_over_relaxation_time_by_axis_1e18_per_ohm_m_s": {"best conducting": {"600 K": 0.00013, "900 K": 0.0088}, "second": {"600 K": 7.7e-05, "900 K": 0.0053}, "third": {"600 K": 5.8e-05, "900 K": 0.004}}, "undoped_carriers_of_each_sign_per_cm3": {"600 K": 480000000000000.0, "900 K": 3.7e+16}, "fermi_level_above_the_conduction_band_bottom_eV": {"300 K": [-0.01, 0.09, 0.38, null], "600 K": [-0.08, 0.06, 0.37, null], "900 K": [-0.18, 0.02, 0.35, null]}, "conductivity_mass_in_electron_masses": {"300 K": [0.18, 0.19, 0.26, null], "600 K": [0.19, 0.2, 0.26, null], "900 K": [0.21, 0.21, 0.27, null]}, "seebeck_mass_in_electron_masses": {"300 K": [0.17, 0.17, 0.2, null], "600 K": [0.17, 0.18, 0.21, null], "900 K": [0.18, 0.18, 0.21, null]}, "highest_power_factor_over_relaxation_time_1e10_W_per_m_K2_s": {"300 K": 1.6, "600 K": 4.4, "900 K": 8.0}, "doping_at_that_power_factor_per_cm3": {"300 K": 6e+18, "600 K": 2e+19, "900 K": 4e+19}, "seebeck_coefficient_at_that_power_factor_microvolt_per_K": {"300 K": -132, "600 K": -135, "900 K": -134}, "gap_of_these_bands_eV": 1.15}, "ground_state": {"method": "r²SCAN+rVV10", "program": "dft", "energy_above_hull_meV_per_atom": 36, "magnetic_order": "none"}, "notes_on_the_results": {"notes": ["The bands are r²SCAN's, corrected by a fit to HSE06's own levels at 39 k-points. Near the edges the fit misses a point that is left out of it by about 1 meV, on average.", "The bands have a gap of 1.15 eV, against a gap of 0.62 eV in r²SCAN with spin–orbit coupling.", "Within 0.3 eV of their bottom, the conduction bands have minima at Γ (one valley).", "The undoped values hang on the gap, and the coefficient above all on the assumption that electrons and holes have the same relaxation time. At 600 and 900 K they hold only for a perfect crystal, since a real one's defects can outnumber so few carriers. At 600 K the coefficient can be tens of μV/K off, since the sums count no state over 18 kT from the Fermi level. At 300 K the gap is too wide for the sums to give them.", "A null Seebeck coefficient at one doping is where the Fermi level would lie over 0.5 eV beyond the gap, which wasn't calculated."]}, "run_times": {"this_property": ["r²SCAN single point, 2 runs (8 atoms): 10 s (48 k-points) and 22 s (200 k-points) on 4 vCPUs (AMD EPYC).", "r²SCAN single point with band energies (8 atoms, 120 k-points, bands at 146 k-points): 12 s on 16 vCPUs (AMD EPYC).", "r²SCAN single point with band energies (8 atoms, 120 k-points, bands at 21 k-points): 20 s on 4 vCPUs (AMD EPYC).", "r²SCAN+SOC single point with band energies, 6 runs (8 atoms, 96 k-points): from 20 s (bands at 5 k-points) to 52 s (bands at 76 k-points) on 16 vCPUs, summing to 3.1 min.", "Gaussian-process model of a hybrid's correction to the bands, 3 runs: 2 s each on 4 vCPUs (Intel Xeon), summing to 6 s.", "HSE06+SOC single point with band energies, 2 runs (8 atoms, 16 k-points, light settings): 2.1 min (bands at 14 k-points) and 3.2 min (bands at 18 k-points) on 16 vCPUs (AMD EPYC).", "BoltzTraP2, band interpolation and Boltzmann transport (8 atoms, 8 bands, 268 irreducible k-points): 23 s on 4 vCPUs (Intel Xeon).", "BoltzTraP2, band interpolation and search for valleys (8 atoms, 8 bands, 268 irreducible k-points): 21 s on 4 vCPUs (Intel Xeon).", "Together these used 2.4 vCPU-hours."]}}